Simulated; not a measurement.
{"material": "amorphous Si₆₄H₂₅C₁₁ at 2.160 g/cm³", "family": "covalent amorphous films", "design": {"base": "Si", "second": "H", "second_percent": 25, "third": "C", "third_percent": 11, "fourth": null, "fourth_percent": 0, "packing": 96}, "nominal_atomic_percent": {"C": 11.0, "H": 25.0, "Si": 64.0}, "method": "One cell of this glass, which learned potentials quenched from the melt and DFT then relaxed. One cell's values scatter about the glass's. Springs hindered gas molecules from forming while it was hot, and where there is Si they also hinder any O from bonding to C or H. The density is an input. So fast a quench leaves far more dangling bonds than a real film has, and the composition may really crystallise or unmix. VASP then calculated the cells in r²SCAN+rVV10 at one k-point, without spin. A cell counts as relaxed if no force is over 0.15 eV/Å. A learned potential proposes how the ions follow a strain or a field, and directions in which it slides are pinned. That can leave one cell's modulus a fifth too high. The moduli are Voigt's averages, an upper bound. Neighbours are counted within 0.4 Å of the sum of their covalent radii but not across four-membered rings, and their means are over the atoms other than hydrogen. The mean bond length averages each kind of bond's median, and leaves out bonds to hydrogen. The formation energy is from the elements' crystals and molecules, whose runs had their own cutoff and k-meshes, with no correction. The electrons' responses are plain r²SCAN's. The spectrum is of independent electrons on a finer mesh, with the empty bands raised by HSE06's shift. The index is at 633 nm, from ε∞ in a finite field, with that spectrum's dispersion. A defect's absorption can pull a cell's index below √ε∞.", "check_against_measurements": {"summary": "Against measurements on deposited films, at their measured densities, this method's mean error, and its root-mean-square error in a change, were: Young's modulus 15% high and 31% (9 cases, and 4 with no value); index 31% high and 76% (10 cases, and 7 with no value); dielectric constant κ 4% low and 23% (13 cases, and 1 with no value). Over amorphous materials of all sorts, they were 1% high and 2% for 50 bond lengths, and 1% high and 13% for 53 coordination numbers. The index did no better than predicting no change. No formation energy or thermal conductivity was compared.", "properties": {"Young's modulus": {"bar": "missed, with an error in a change of 31%, against a bar of 22% and 143% for predicting no change", "least_change_taken_as_resolved": "37%"}, "dielectric constant κ": {"bar": "missed, with an error in a change of 23%, against a bar of 15% and 40% for predicting no change", "least_change_taken_as_resolved": "27%"}, "mean bond length": {"bar": "missed, with an error in a change of 2.7% among films, against a bar of 2% and 22% for predicting no change", "least_change_taken_as_resolved": "4%"}, "mean coordination number": {"bar": "missed, with an error in a change of 13% (15% among films), against a bar of 10% and 69% for predicting no change", "least_change_taken_as_resolved": "17%"}}, "failed": {"refractive index": "an error in a change of 76%, against a bar of 3.5% and 18% for predicting no change"}}, "caution": "Some of these results are doubtful; see the notes after them.", "atoms_in_the_cell": {"C": 14, "H": 30, "Si": 78}, "density_g_per_cm3": 2.16, "youngs_modulus_gpa": 94.764, "mean_coordination": 3.957, "mean_bond_length_angstrom": 2.259, "formation_energy_ev_per_atom": 0.183, "pressure_gpa": 1.274, "bulk_modulus_gpa": 68.236, "shear_modulus_gpa": 37.352, "hse06_gap_between_levels_at_gamma_ev": 0.457, "failures": ["It gave no response to a field. Its ε∞ was very uneven or far too large, as a level in the gap can make it, and is left out."], "structure_from_the_learned_potential": {"cubic_cell_side_angstrom": 12.246, "positions_angstrom": {"C": [[0.169, 9.31, 11.743], [0.564, 11.937, 0.827], [2.302, 10.989, 10.671], [1.723, 0.076, 7.392], [3.341, 7.692, 3.601], [0.516, 0.26, 6.422], [1.749, 10.256, 5.237], [2.855, 7.815, 7.367], [1.316, 7.795, 1.185], [4.202, 0.111, 7.943], [0.865, 9.034, 0.76], [11.703, 9.983, 3.213], [11.037, 10.748, 4.405], [3.086, 0.604, 7.044]], "H": [[2.452, 7.399, 4.157], [1.782, 11.293, 7.754], [3.34, 6.098, 1.421], [11.91, 9.932, 6.955], [3.922, 7.627, 7.315], [2.239, 11.048, 4.671], [3.827, 4.396, 2.911], [2.771, 11.941, 10.455], [2.485, 7.908, 6.351], [4.269, 9.085, 5.919], [4.246, 11.265, 7.95], [0.401, 8.037, 5.418], [4.095, 0.443, 8.974], [3.077, 1.696, 7.013], [3.318, 0.287, 6.021], [2.914, 10.451, 11.398], [2.297, 10.412, 9.748], [2.712, 8.766, 7.879], [1.775, 9.358, 4.639], [0.538, 6.674, 8.033], [2.372, 10.074, 6.109], [12.222, 9.108, 3.626], [5.586, 4.048, 4.591], [5.172, 0.467, 7.59], [2.174, 10.539, 2.618], [4.16, 7.039, 3.909], [0.813, 8.929, 9.133], [2.404, 1.588, 10.039], [3.599, 8.713, 3.871], [7.007, 11.94, 10.431]], "Si": [[5.504, 2.854, 5.497], [0.635, 8.094, 10.355], [10.375, 9.102, 2.184], [10.874, 6.94, 2.956], [4.557, 4.071, 7.38], [12.08, 6.733, 4.998], [5.984, 7.68, 8.991], [7.952, 4.2, 12.045], [10.913, 3.762, 6.877], [2.443, 6.562, 10.546], [6.978, 7.735, 1.619], [5.269, 5.095, 11.444], [5.488, 1.98, 1.912], [9.037, 5.515, 3.15], [1.944, 4.351, 11.409], [4.651, 7.309, 10.904], [4.592, 1.218, 4.047], [10.872, 0.284, 3.763], [7.111, 3.552, 9.952], [10.591, 8.977, 12.147], [6.063, 4.185, 1.276], [0.468, 3.296, 8.224], [9.688, 10.634, 8.772], [7.734, 2.062, 5.584], [7.774, 11.971, 5.779], [0.298, 0.991, 8.133], [8.993, 1.734, 3.709], [9.267, 10.146, 5.006], [1.947, 0.921, 1.238], [10.245, 3.553, 3.138], [10.542, 6.672, 12.114], [11.213, 0.51, 1.435], [0.849, 10.482, 1.969], [4.118, 0.793, 0.376], [0.45, 1.28, 4.858], [3.072, 7.52, 1.774], [4.915, 8.577, 0.64], [12.125, 4.293, 10.235], [6.706, 5.845, 2.935], [6.001, 5.958, 7.288], [9.791, 1.323, 10.627], [7.432, 11.111, 11.607], [1.088, 4.221, 1.297], [0.148, 6.341, 1.265], [6.457, 6.983, 5.173], [11.834, 3.416, 4.835], [2.008, 6.419, 8.234], [7.711, 11.683, 8.093], [9.058, 8.98, 7.159], [5.444, 10.899, 0.588], [11.404, 2.883, 1.241], [7.928, 4.962, 8.207], [2.243, 4.426, 7.09], [5.691, 9.283, 5.613], [11.284, 6.456, 9.962], [8.737, 6.559, 5.173], [8.878, 9.582, 10.681], [7.642, 1.036, 1.978], [9.503, 6.838, 8.459], [8.104, 1.571, 9.086], [2.437, 3.918, 3.161], [8.219, 9.399, 2.908], [8.832, 2.963, 7.369], [10.32, 3.392, 11.499], [2.33, 1.57, 3.469], [3.289, 2.367, 10.955], [10.485, 6.0, 6.529], [1.346, 4.919, 4.957], [0.068, 10.807, 5.823], [9.06, 0.299, 0.312], [11.336, 12.062, 9.723], [6.784, 11.182, 2.503], [4.831, 3.557, 9.694], [7.981, 7.541, 10.131], [8.221, 6.509, 12.194], [5.83, 11.415, 4.575], [6.749, 9.52, 7.697], [0.566, 11.124, 11.346]]}}, "structure_relaxed_by_dft": {"cubic_cell_side_angstrom": 12.246, "positions_angstrom": {"C": [[0.175, 9.311, 11.725], [0.588, 12.052, 0.707], [2.342, 10.924, 10.605], [1.772, 0.063, 7.326], [3.331, 7.58, 3.675], [0.572, 0.29, 6.344], [1.744, 10.243, 5.149], [2.886, 7.757, 7.373], [1.347, 7.891, 1.24], [4.232, 0.211, 7.959], [0.943, 9.111, 0.744], [11.732, 10.107, 3.108], [11.049, 10.865, 4.313], [3.136, 0.579, 6.973]], "H": [[2.388, 7.344, 4.175], [1.808, 11.271, 7.673], [3.331, 6.19, 1.34], [11.9, 10.007, 6.885], [3.935, 7.502, 7.225], [2.266, 11.036, 4.606], [3.779, 4.546, 2.889], [2.862, 11.85, 10.365], [2.445, 7.907, 6.388], [4.137, 9.153, 5.95], [4.279, 11.371, 8.105], [0.375, 8.106, 5.665], [4.088, 0.676, 8.938], [3.09, 1.667, 6.831], [3.409, 0.161, 5.993], [2.928, 10.373, 11.351], [2.317, 10.315, 9.695], [2.841, 8.701, 7.927], [1.741, 9.355, 4.526], [0.545, 6.626, 8.091], [2.338, 10.021, 6.035], [0.025, 9.238, 3.519], [5.415, 4.107, 4.695], [5.211, 0.533, 7.583], [2.234, 10.744, 2.551], [4.068, 6.83, 3.98], [0.712, 8.812, 9.103], [2.254, 1.554, 10.176], [3.659, 8.56, 4.018], [7.018, 12.051, 10.497]], "Si": [[5.437, 2.861, 5.529], [0.606, 8.031, 10.375], [10.384, 9.201, 2.134], [10.926, 7.095, 3.065], [4.511, 3.98, 7.503], [12.007, 6.836, 5.197], [6.005, 7.651, 8.985], [7.936, 4.135, 11.963], [10.879, 3.737, 6.893], [2.448, 6.519, 10.551], [6.97, 7.711, 1.624], [5.457, 5.13, 11.397], [5.516, 1.974, 1.917], [9.072, 5.763, 3.387], [1.91, 4.349, 11.502], [4.642, 7.314, 10.904], [4.57, 1.237, 4.026], [10.924, 0.406, 3.692], [6.982, 3.224, 9.987], [10.586, 8.999, 12.106], [6.152, 4.185, 1.32], [0.463, 3.256, 8.22], [9.81, 10.443, 8.566], [7.659, 2.095, 5.549], [7.721, 12.021, 5.662], [0.351, 0.967, 8.089], [8.996, 1.819, 3.715], [9.231, 10.35, 4.846], [2.048, 1.021, 1.043], [10.169, 3.716, 3.212], [10.488, 6.681, 12.236], [11.234, 0.609, 1.384], [0.909, 10.62, 1.888], [4.262, 0.654, 0.368], [0.503, 1.354, 4.799], [3.089, 7.578, 1.837], [4.921, 8.569, 0.646], [12.179, 4.127, 10.295], [6.736, 5.869, 3.004], [6.007, 5.839, 7.393], [9.806, 1.21, 10.58], [7.514, 11.105, 11.555], [1.005, 4.34, 1.36], [0.116, 6.455, 1.353], [6.36, 6.928, 5.25], [11.817, 3.461, 4.843], [2.017, 6.372, 8.249], [7.811, 11.54, 7.946], [8.992, 8.983, 6.744], [5.531, 10.844, 0.533], [11.302, 3.019, 1.289], [7.86, 4.672, 8.344], [2.226, 4.389, 7.11], [5.561, 9.264, 5.607], [11.33, 6.252, 10.174], [8.69, 6.864, 5.458], [8.942, 9.595, 10.554], [7.682, 1.087, 1.961], [9.497, 6.311, 8.816], [8.109, 1.361, 9.048], [2.406, 4.039, 3.189], [8.22, 9.454, 2.829], [8.839, 2.808, 7.36], [10.294, 3.313, 11.455], [2.342, 1.672, 3.358], [3.07, 2.277, 11.205], [10.382, 6.003, 6.722], [1.291, 4.995, 5.019], [0.077, 10.856, 5.737], [9.095, 0.273, 0.317], [11.362, 11.973, 9.594], [6.819, 11.227, 2.443], [4.714, 3.49, 9.86], [8.032, 7.553, 10.079], [8.165, 6.502, 12.162], [5.784, 11.384, 4.494], [6.738, 9.467, 7.611], [0.593, 11.12, 11.258]]}}, "notes_on_the_results": {"known_limit": "A later test found that the cells of amorphous Si₆₄H₂₅C₁₁ at 2.160 g/cm³ (a packing of 96) have partly unmixed. On average, Si is 91% of the atoms in a cell's richer half and 45% in the other, where a random mix would give about 71% and 57%. The means over the cells may therefore depend on their size, and needn't be a uniform film's. "}, "run_times": ["melt and quenches on learned NEPs in LAMMPS, and an anneal on PET-MAD-S 1.6, 6 runs (119 to 122 atoms): 6,171 to 6,600 s each on 4 vCPUs (AMD EPYC).", "r²SCAN+rVV10 relaxation in VASP, 6 runs (119 to 122 atoms): 599 to 1,313 s each on 16 vCPUs (AMD EPYC).", "r²SCAN response to a field in VASP, 4 runs (119 to 122 atoms): 1,068 to 3,599 s each on 16 vCPUs (AMD EPYC, Intel Xeon).", "r²SCAN+rVV10 force constants in VASP, 4 runs (119 to 122 atoms): 490 to 990 s each on 16 vCPUs (AMD EPYC, Intel Xeon).", "r²SCAN+rVV10 elastic constants in VASP, 6 runs (119 to 122 atoms): 852 to 1,840 s each on 16 vCPUs (AMD EPYC, Intel Xeon).", "HSE06 levels in VASP, 4 runs (119 to 122 atoms): 110 to 163 s each on 16 vCPUs (AMD EPYC, Intel Xeon).", "r²SCAN optical spectrum in VASP, 4 runs (119 to 122 atoms): 486 to 1,027 s each on 16 vCPUs (AMD EPYC)."]}